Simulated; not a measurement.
{"formula": "CsYCdSe3", "space_group": "Cmcm", "property": "band gap", "method": {"name": "HSE06, without phonons or spin–orbit coupling, but for the values that name the coupling", "program": "dft", "known_error": "In our tests on 150 semiconductors to which it gave 1 to 4 eV, HSE06 missed the measured gap by 0.3 eV on average, and was up to about 1 eV too narrow in ionic ones."}, "notes": ["The change that spin–orbit coupling makes to the gap is from HSE06 made self-consistent with it.", "In our tests on 16 gaps under 4 eV, HSE06 with the coupling was 0.2 eV narrower than measured on average, and it can be 1 eV narrower in an ionic crystal."], "values": {"band_gap_eV": 3.14, "gap_type": "direct", "valence_top_at": "Γ", "conduction_bottom_at": "Γ", "least_direct_gap_eV": 3.14, "band_gap_with_spin_orbit_eV": 3.02, "least_direct_gap_with_spin_orbit_eV": 3.02}, "structure": {"cell": {"a": 4.247, "b": 15.82, "c": 11.094}, "sites": [["Cs", "4c", 0, 0.2571, 0.25], ["Y", "4a", 0, 0, 0], ["Cd", "4c", 0, 0.5431, 0.25], ["Se", "4c", 0, 0.9407, 0.25], ["Se", "8f", 0, 0.379, 0.5444]], "relaxed_in": "r²SCAN+rVV10", "starting_structure": "a measured one from the Crystallography Open Database"}, "measured": ["The measured band gap is 2.54 eV, for light along the 11.1 Å axis, at an unstated temperature, by optical absorption, on a single crystal, taken here to be of the form with space group Cmcm (Mitchell et al., Inorganic Chemistry, 2003).", "The measured optical gap is 2.54 eV, for light along the 11.1 Å axis, at an unstated temperature, by optical absorption, on a single crystal, taken here to be of the form with space group Cmcm (Mitchell et al., Inorganic Chemistry, 2003).", "A measured gap includes the effects of vibrations and of spin–orbit coupling, which usually narrow it, and an optical one is lower again by the exciton's binding. Where the gap is indirect, a value that isn't said to be direct or indirect may be the lowest direct gap.", "A measured optical gap includes the effect of vibrations, which usually narrow it, by as much as 1 eV in the widest gaps. The exciton's binding lowers it too, and only some calculations include that. It can lie above a calculated one where the gap is indirect or forbidden, or where it is read from a Tauc plot, which depends on the kind of transition that is assumed."], "ground_state": {"method": "r²SCAN+rVV10", "program": "dft", "energy_above_hull_meV_per_atom": 0, "band_gap_eV": 2.66, "magnetic_order": "none"}, "run_times": {"this_property": ["HSE06 single point with band energies, 2 runs (12 atoms): 16 s (24 k-points, bands at 3 k-points) and 23 s (12 k-points, bands at 4 k-points) on 16 vCPUs (AMD EPYC).", "r²SCAN+SOC single point with band energies (12 atoms, 20 k-points, with a search for the band edges over many further k-points): 12 s on 16 vCPUs (AMD EPYC).", "HSE06+SOC single point (12 atoms, 12 k-points): 71 s on 16 vCPUs (AMD EPYC).", "r²SCAN single point, 2 runs (12 atoms): 15 s (24 k-points) and 19 s (120 k-points) on 4 vCPUs (AMD EPYC).", "r²SCAN single point with band energies (12 atoms, 24 k-points, bands at 49 k-points): 9 s on 16 vCPUs (Intel Xeon).", "r²SCAN single point with band energies (12 atoms, 24 k-points, bands at 8 k-points): 12 s on 4 vCPUs (AMD EPYC).", "Together these used 38 vCPU-minutes."]}}